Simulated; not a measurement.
{"material": "Pd₂B on F-terminated diamond(001)", "family": "contacts to diamond", "design": {"semiconductor": "diamond", "face": "(001)", "contact": "Pd2B", "termination": "F"}, "name": "Pd₂B on F-terminated diamond(001)", "semiconductor": "diamond", "semiconductor_face": "(001)", "contact": "Pd2B", "contact_structure": "relaxed from COD 1511294", "contact_space_group": "Pnnm", "spin": "none, so any magnetic order is left out", "terminating_element": "F", "segregated_element": null, "method": "Periodic cells of alternating semiconductor and contact, each with two interfaces and its own orientation of the contact, which takes the strain. The learned potential PET-MAD chose each cell's endings and arrangement. Our DFT code then relaxed all but the semiconductor's middle in r²SCAN (PAW, 480 eV). A barrier joins r²SCAN's Fermi level to the bulk's HSE06 band edges through the electrostatic potential in that middle, with spin–orbit coupling in the valence edge. It and the interface energy are means of the cell's two interfaces. The interface energy is against the bulk semiconductor and the strained contact, whose strain energy is the learned potential's, at the chemical potentials given, which are in the middle of any range that is left free, and against the pure element for any added atoms. That with no reservoir has each cell at the potentials that favour it least, of those that the two crystals allow. A relaxation has settled once its forces are under 0.12 eV/Å and the next step promises under 0.03 eV, or once they are under 0.35 eV/Å and two steps have gained under 0.03 eV.", "check_against_measurements": {"summary": "This method failed its comparison with measurements on such contacts. Against published hole barriers of 38 contacts on bare or terminated diamond, it was 0.62 eV off (root mean square), and 0.31 eV too high on average. The difference between two contacts or terminations was 0.66 eV off, which ties with the 0.67 eV of predicting none. Compounds and interface energies are unchecked. That comparison came before terminated faces were made to keep their order, and a rerun of most of those cases was no better. The calculated gap is 5.30 eV, against a measured 5.47 (as quoted by Baumann and Nemanich, Journal of Applied Physics 83, 2072, 1998). So these values are this method's, and aren't known to be a real contact's.", "properties": {}}, "notes": ["the interface energy includes the added atoms' binding, against their own gas or crystal, so it can be negative", "every interface is clean and at 0 K; the search lets the outer 3 to 4 Å of each crystal mix, which for a reactive metal can take up most or all of the contact, as that may be only 11 Å thick", "the search is short and can miss the lowest arrangement, and the barriers have no image lowering or band bending", "the k-mesh is shifted to leave out the zone's centre, so states at a band's very edge aren't sampled; a negative barrier means that the Fermi level lies in the band, and its size is rough", "VASP supplied the band edges' small steps from the k-mesh to the true extrema, and the spin–orbit shift", "each face has one terminating atom for each of its outer atoms, and the search favoured arrangements that keep that layer on it under the contact"], "electron_barrier_eV": 1.29, "hole_barrier_eV": 4.01, "hse06_band_gap_eV": 5.3, "interface_energy_J_per_m2": -2.8, "interface_energy_with_no_reservoir_J_per_m2": -2.57, "values_are": "means over the cells", "cells_without_a_result": 0, "barrier_standard_error_eV": 0.13, "barrier_standard_error_is": "from the 0.23 eV by which such a contact's cells usually scatter", "chemical_potentials_against_the_elements_eV": {"C": 0.0, "Pd": -0.21, "B": -0.43}, "cells": [{"contact_face": "(001)", "contact_strains_percent": [6.9, -1.9], "area_angstrom2": 25.4, "formula": "C88B7F8Pd18", "electron_barrier_eV": 1.2, "hole_barrier_eV": 4.1, "interface_energy_J_per_m2": -2.85, "k_mesh": [6, 6, 1], "largest_force_eV_per_angstrom": 0.257, "relaxation_settled": true, "thickest_mixed_layer_angstrom": 0.0, "contact_atoms": 25, "contact_atoms_over_3.6_angstrom_from_the_semiconductors": 25, "structure_from_the_learned_potential": {"lattice_angstrom": [[5.035, 0.0, 0.0], [0.0, 5.035, 0.0], [-2.39, 0.131, 37.519]], "species": ["Pd", "Pd", "B", "Pd", "Pd", "B", "Pd", "Pd", "F", "F", "F", "F", "C", "C", "C", "C", "C", "C", "C", "C", "C", "C", "C", "C", "C", "C", "C", "C", "C", "C", "C", "C", "C", "C", "C", "C", "C", "C", "C", "C", "C", "C", "C", "C", "C", "C", "C", "C", "C", "C", "C", "C", "C", "C", "C", "C", "C", "C", "C", "C", "C", "C", "C", "C", "C", "C", "C", "C", "C", "C", "C", "C", "C", "C", "C", "C", "C", "C", "C", "C", "C", "C", "C", "C", "C", "C", "C", "C", "C", "C", "C", "C", "C", "C", "C", "C", "C", "C", "C", "C", "F", "F", "F", "F", "Pd", "Pd", "Pd", "B", "Pd", "B", "Pd", "Pd", "B", "Pd", "Pd", "B", "Pd", "Pd", "B", "Pd", "Pd"], "cartesian_positions_angstrom": [[-0.045, 1.694, -16.237], [2.475, 3.182, -16.233], [1.214, 4.958, -16.114], [-0.06, 4.21, -14.685], [2.494, 0.668, -14.684], [3.733, 2.437, -14.636], [0.052, 1.639, -13.45], [2.39, 3.243, -13.442], [-0.004, 3.76, -11.002], [2.513, 1.276, -10.998], [2.519, 3.805, -10.979], [0.008, 1.205, -10.967], [-0.001, 3.314, -9.712], [2.516, 1.713, -9.711], [2.512, 3.326, -9.696], [5.037, 1.703, -9.695], [1.252, 3.696, -8.908], [1.26, 1.342, -8.906], [3.774, 3.691, -8.908], [3.775, 1.338, -8.91], [1.255, 5.034, -8.099], [3.774, 5.033, -8.1], [1.253, 2.52, -7.92], [3.771, 2.517, -7.922], [2.515, 5.034, -7.173], [5.032, 5.033, -7.168], [2.512, 2.518, -7.067], [-0.006, 2.517, -7.065], [2.514, 3.791, -6.23], [0.0, 3.788, -6.228], [2.515, 1.244, -6.231], [5.036, 1.244, -6.229], [1.258, 1.247, -5.339], [3.774, 3.79, -5.342], [3.774, 1.246, -5.341], [1.259, 3.785, -5.34], [1.262, 2.517, -4.452], [3.773, 2.518, -4.454], [3.775, 5.034, -4.447], [1.261, 5.033, -4.447], [2.518, 2.518, -3.561], [2.518, 0.0, -3.561], [0.0, 2.518, -3.561], [0.0, 0.0, -3.561], [2.518, 3.777, -2.67], [2.518, 1.259, -2.67], [0.0, 3.777, -2.67], [0.0, 1.259, -2.67], [3.777, 1.259, -1.78], [3.777, 3.777, -1.78], [1.259, 1.259, -1.78], [1.259, 3.777, -1.78], [3.777, 2.518, -0.89], [3.777, 5.036, -0.89], [1.259, 2.518, -0.89], [1.259, 5.036, -0.89], [0.0, 0.0, 0.0], [0.0, 2.518, 0.0], [2.518, 0.0, 0.0], [2.518, 2.518, 0.0], [0.0, 1.259, 0.89], [0.0, 3.777, 0.89], [2.518, 1.259, 0.89], [2.518, 3.777, 0.89], [1.259, 3.777, 1.78], [1.259, 1.259, 1.78], [3.777, 3.777, 1.78], [3.777, 1.259, 1.78], [1.259, 0.0, 2.67], [1.259, 2.518, 2.67], [3.777, 0.0, 2.67], [3.777, 2.518, 2.67], [2.518, 2.518, 3.561], [2.518, 0.0, 3.561], [5.036, 2.518, 3.561], [5.036, 0.0, 3.561], [2.516, 3.792, 4.449], [0.005, 1.245, 4.448], [2.523, 1.244, 4.449], [5.036, 3.79, 4.448], [3.776, 3.788, 5.338], [1.265, 1.245, 5.337], [1.259, 3.79, 5.341], [3.781, 1.243, 5.339], [1.257, 2.518, 6.177], [3.779, 2.516, 6.176], [3.778, 0.001, 6.278], [1.26, -0.001, 6.277], [5.033, 2.515, 7.027], [2.519, 2.515, 7.028], [2.519, 5.031, 7.204], [0.004, -0.006, 7.206], [2.522, 1.336, 8.015], [5.039, 3.693, 8.015], [5.038, 1.334, 8.014], [2.52, 3.694, 8.018], [3.78, 1.706, 8.815], [1.262, 3.316, 8.81], [1.265, 1.712, 8.81], [3.777, 3.32, 8.816], [1.278, 3.782, 10.094], [3.791, 1.238, 10.103], [1.259, 1.242, 10.089], [3.772, 3.8, 10.095], [-0.017, 3.366, 12.455], [2.668, 1.758, 12.448], [0.086, 0.795, 13.702], [1.331, 2.563, 13.652], [2.575, 4.333, 13.701], [3.848, 5.082, 15.131], [0.08, 3.31, 15.252], [2.596, 1.822, 15.25], [1.337, 2.561, 16.744], [2.617, 4.35, 16.741], [0.058, 0.779, 16.738], [3.856, 5.085, 18.268], [2.591, 1.833, 18.268], [0.092, 3.3, 18.269], [1.338, 2.566, 19.79], [2.622, 4.351, 19.798], [0.061, 0.781, 19.798]]}, "structure_relaxed_in_r2scan": {"lattice_angstrom": [[5.035, 0.0, 0.0], [0.0, 5.035, 0.0], [-2.395, 0.104, 38.323]], "species": ["Pd", "Pd", "B", "Pd", "Pd", "B", "Pd", "Pd", "F", "F", "F", "F", "C", "C", "C", "C", "C", "C", "C", "C", "C", "C", "C", "C", "C", "C", "C", "C", "C", "C", "C", "C", "C", "C", "C", "C", "C", "C", "C", "C", "C", "C", "C", "C", "C", "C", "C", "C", "C", "C", "C", "C", "C", "C", "C", "C", "C", "C", "C", "C", "C", "C", "C", "C", "C", "C", "C", "C", "C", "C", "C", "C", "C", "C", "C", "C", "C", "C", "C", "C", "C", "C", "C", "C", "C", "C", "C", "C", "C", "C", "C", "C", "C", "C", "C", "C", "C", "C", "C", "C", "F", "F", "F", "F", "Pd", "Pd", "Pd", "B", "Pd", "B", "Pd", "Pd", "B", "Pd", "Pd", "B", "Pd", "Pd", "B", "Pd", "Pd"], "cartesian_positions_angstrom": [[-0.089, 1.68, -16.698], [2.508, 3.247, -16.698], [1.209, 4.981, -16.602], [-0.055, 4.221, -15.147], [2.474, 0.706, -15.147], [3.727, 2.464, -15.114], [0.049, 1.669, -13.907], [2.37, 3.258, -13.906], [-0.004, 3.783, -10.99], [2.514, 1.252, -10.995], [2.518, 3.786, -10.978], [0.002, 1.246, -10.976], [-0.001, 3.329, -9.72], [2.516, 1.705, -9.724], [2.517, 3.326, -9.708], [5.035, 1.709, -9.707], [1.256, 3.698, -8.91], [1.261, 1.338, -8.91], [3.778, 3.698, -8.909], [3.773, 1.338, -8.911], [1.258, 5.036, -8.099], [3.777, 5.037, -8.099], [1.258, 2.518, -7.924], [3.777, 2.517, -7.923], [2.517, 5.036, -7.174], [5.036, 5.035, -7.172], [2.517, 2.517, -7.07], [0.0, 2.52, -7.069], [2.518, 3.79, -6.232], [0.0, 3.791, -6.229], [2.518, 1.244, -6.231], [5.035, 1.246, -6.231], [1.259, 1.246, -5.341], [3.776, 3.79, -5.341], [3.776, 1.246, -5.341], [1.26, 3.79, -5.341], [1.259, 2.518, -4.455], [3.776, 2.518, -4.455], [3.776, 5.036, -4.446], [1.259, 5.035, -4.446], [2.518, 2.518, -3.561], [2.518, 0.0, -3.561], [0.0, 2.518, -3.561], [0.0, 0.0, -3.561], [2.518, 3.777, -2.67], [2.518, 1.259, -2.67], [0.0, 3.777, -2.67], [0.0, 1.259, -2.67], [3.777, 1.259, -1.78], [3.777, 3.777, -1.78], [1.259, 1.259, -1.78], [1.259, 3.777, -1.78], [3.777, 2.518, -0.89], [3.777, 5.036, -0.89], [1.259, 2.518, -0.89], [1.259, 5.036, -0.89], [0.0, 0.0, 0.0], [0.0, 2.518, 0.0], [2.518, 0.0, 0.0], [2.518, 2.518, 0.0], [0.0, 1.259, 0.89], [0.0, 3.777, 0.89], [2.518, 1.259, 0.89], [2.518, 3.777, 0.89], [1.259, 3.777, 1.78], [1.259, 1.259, 1.78], [3.777, 3.777, 1.78], [3.777, 1.259, 1.78], [1.259, 0.0, 2.67], [1.259, 2.518, 2.67], [3.777, 0.0, 2.67], [3.777, 2.518, 2.67], [2.518, 2.518, 3.561], [2.518, 0.0, 3.561], [5.036, 2.518, 3.561], [5.036, 0.0, 3.561], [2.518, 3.789, 4.449], [-0.0, 1.246, 4.449], [2.519, 1.246, 4.449], [5.035, 3.79, 4.449], [3.777, 3.791, 5.339], [1.26, 1.246, 5.338], [1.259, 3.791, 5.338], [3.777, 1.245, 5.34], [1.259, 2.518, 6.178], [3.777, 2.518, 6.178], [3.777, 0.001, 6.283], [1.259, 0.001, 6.282], [5.036, 2.52, 7.03], [2.518, 2.518, 7.03], [2.517, 5.036, 7.206], [0.0, 0.001, 7.206], [2.518, 1.338, 8.018], [5.034, 3.699, 8.018], [5.036, 1.339, 8.016], [2.518, 3.698, 8.016], [3.778, 1.709, 8.822], [1.26, 3.327, 8.819], [1.259, 1.708, 8.822], [3.776, 3.328, 8.822], [1.26, 3.787, 10.087], [3.779, 1.249, 10.093], [1.259, 1.251, 10.091], [3.774, 3.785, 10.093], [-0.036, 3.365, 12.799], [2.689, 1.772, 12.795], [0.08, 0.812, 14.027], [1.329, 2.569, 13.999], [2.576, 4.327, 14.027], [3.848, 5.086, 15.477], [0.103, 3.348, 15.577], [2.557, 1.789, 15.576], [1.331, 2.568, 17.09], [2.637, 4.31, 17.063], [0.025, 0.827, 17.063], [3.85, 5.086, 18.596], [2.564, 1.802, 18.596], [0.099, 3.334, 18.597], [1.332, 2.568, 20.105], [2.642, 4.306, 20.132], [0.022, 0.831, 20.132]]}}, {"contact_face": "(100)", "contact_strains_percent": [6.7, -1.9], "area_angstrom2": 50.7, "formula": "C152B15F16Pd36", "electron_barrier_eV": 1.41, "hole_barrier_eV": 3.89, "interface_energy_J_per_m2": -2.79, "k_mesh": [6, 4, 1], "largest_force_eV_per_angstrom": 0.166, "relaxation_settled": true, "thickest_mixed_layer_angstrom": 0.0, "contact_atoms": 51, "contact_atoms_over_3.6_angstrom_from_the_semiconductors": 51, "structure_from_the_learned_potential": {"lattice_angstrom": [[5.035, 0.0, 0.0], [0.0, 10.071, 0.0], [1.221, -2.128, 34.979]], "species": ["Pd", "Pd", "Pd", "Pd", "Pd", "Pd", "B", "B", "B", "Pd", "Pd", "Pd", "Pd", "Pd", "Pd", "F", "F", "F", "F", "F", "F", "F", "F", "C", "C", "C", "C", "C", "C", "C", "C", "C", "C", "C", "C", "C", "C", "C", "C", "C", "C", "C", "C", "C", "C", "C", "C", "C", "C", "C", "C", "C", "C", "C", "C", "C", "C", "C", "C", "C", "C", "C", "C", "C", "C", "C", "C", "C", "C", "C", "C", "C", "C", "C", "C", "C", "C", "C", "C", "C", "C", "C", "C", "C", "C", "C", "C", "C", "C", "C", "C", "C", "C", "C", "C", "C", "C", "C", "C", "C", "C", "C", "C", "C", "C", "C", "C", "C", "C", "C", "C", "C", "C", "C", "C", "C", "C", "C", "C", "C", "C", "C", "C", "C", "C", "C", "C", "C", "C", "C", "C", "C", "C", "C", "C", "C", "C", "C", "C", "C", "C", "C", "C", "C", "C", "C", "C", "C", "C", "C", "C", "C", "C", "C", "C", "C", "C", "C", "C", "C", "C", "C", "C", "C", "C", "C", "C", "C", "C", "C", "C", "C", "C", "C", "C", "F", "F", "F", "F", "F", "F", "F", "F", "Pd", "Pd", "Pd", "Pd", "Pd", "Pd", "B", "B", "B", "Pd", "Pd", "Pd", "Pd", "Pd", "Pd", "B", "B", "B", "Pd", "Pd", "Pd", "Pd", "Pd", "Pd", "B", "B", "B", "Pd", "Pd", "Pd", "Pd", "Pd", "Pd", "B", "B", "B"], "cartesian_positions_angstrom": [[0.843, 2.103, -14.095], [0.843, 5.455, -14.095], [0.842, 8.815, -14.089], [3.332, 3.778, -14.032], [3.35, 7.137, -14.014], [3.353, 0.419, -14.011], [2.549, 5.454, -12.8], [2.548, 2.1, -12.799], [2.545, 8.813, -12.79], [1.641, 7.128, -11.882], [1.639, 0.424, -11.882], [1.658, 3.776, -11.863], [4.256, 2.128, -11.829], [4.255, 5.434, -11.828], [4.244, 8.809, -11.804], [1.267, 5.048, -9.211], [1.261, 2.523, -9.222], [1.25, 7.536, -9.211], [3.772, 2.505, -9.211], [3.776, 0.009, -9.213], [3.787, 7.544, -9.214], [1.256, -0.0, -9.212], [3.774, 5.046, -9.206], [1.262, 4.585, -7.92], [1.262, 2.972, -7.931], [1.257, 9.615, -7.926], [3.776, 2.97, -7.926], [3.783, 9.618, -7.93], [1.259, 8.005, -7.922], [3.776, 4.584, -7.921], [3.781, 8.003, -7.924], [2.52, 4.953, -7.129], [5.036, 9.987, -7.132], [0.003, 2.597, -7.134], [-0.0, 4.955, -7.13], [2.517, 2.598, -7.134], [2.519, 9.989, -7.14], [2.52, 7.631, -7.133], [0.003, 7.634, -7.129], [2.517, 6.292, -6.317], [-0.0, 1.255, -6.314], [5.038, 6.294, -6.317], [2.518, 1.258, -6.318], [5.034, 3.776, -6.146], [2.516, 3.776, -6.148], [5.032, 8.811, -6.148], [2.516, 8.81, -6.149], [1.259, 1.26, -5.389], [1.259, 6.297, -5.388], [3.773, 1.256, -5.387], [3.777, 6.295, -5.39], [3.774, 3.774, -5.294], [1.259, 3.776, -5.295], [1.255, 8.813, -5.296], [3.776, 8.813, -5.295], [1.261, 7.546, -4.45], [1.254, 5.045, -4.449], [1.261, 0.009, -4.451], [1.26, 2.508, -4.448], [3.775, 0.008, -4.45], [3.777, 2.504, -4.449], [3.774, 7.546, -4.45], [3.779, 5.044, -4.449], [2.518, 7.553, -3.561], [2.518, 0.0, -3.561], [2.518, 2.518, -3.561], [2.518, 5.036, -3.561], [0.0, 7.553, -3.561], [0.0, 0.0, -3.561], [0.0, 2.518, -3.561], [5.036, 5.036, -3.561], [2.518, 8.812, -2.67], [2.518, 1.259, -2.67], [2.518, 3.777, -2.67], [2.518, 6.294, -2.67], [0.0, 8.812, -2.67], [0.0, 1.259, -2.67], [5.036, 3.777, -2.67], [5.036, 6.294, -2.67], [3.777, 6.294, -1.78], [3.777, 8.812, -1.78], [3.777, 1.259, -1.78], [3.777, 3.777, -1.78], [1.259, 6.294, -1.78], [1.259, 8.812, -1.78], [1.259, 1.259, -1.78], [1.259, 3.777, -1.78], [3.777, 7.553, -0.89], [3.777, 10.071, -0.89], [3.777, 2.518, -0.89], [3.777, 5.036, -0.89], [1.259, 7.553, -0.89], [1.259, 10.071, -0.89], [1.259, 2.518, -0.89], [1.259, 5.036, -0.89], [0.0, 5.036, 0.0], [0.0, 7.553, 0.0], [0.0, 0.0, 0.0], [0.0, 2.518, 0.0], [2.518, 5.036, 0.0], [2.518, 7.553, 0.0], [2.518, 0.0, 0.0], [2.518, 2.518, 0.0], [0.0, 6.294, 0.89], [0.0, 8.812, 0.89], [0.0, 1.259, 0.89], [5.036, 3.777, 0.89], [2.518, 6.294, 0.89], [2.518, 8.812, 0.89], [2.518, 1.259, 0.89], [2.518, 3.777, 0.89], [1.259, 3.777, 1.78], [1.259, 6.294, 1.78], [1.259, 8.812, 1.78], [1.259, 1.259, 1.78], [3.777, 3.777, 1.78], [3.777, 6.294, 1.78], [3.777, 8.812, 1.78], [3.777, 1.259, 1.78], [1.259, 5.036, 2.67], [1.259, 7.553, 2.67], [1.259, 0.0, 2.67], [1.259, 2.518, 2.67], [3.777, 5.036, 2.67], [3.777, 7.553, 2.67], [3.777, 0.0, 2.67], [3.777, 2.518, 2.67], [2.518, 2.518, 3.561], [2.518, 5.036, 3.561], [2.518, 7.553, 3.561], [2.518, 0.0, 3.561], [5.036, 2.518, 3.561], [5.036, 5.036, 3.561], [5.036, 7.553, 3.561], [0.0, 0.0, 3.561], [2.527, 8.812, 4.449], [5.025, 8.813, 4.453], [2.529, 1.261, 4.449], [5.025, 1.258, 4.449], [5.025, 6.294, 4.45], [2.526, 6.292, 4.448], [5.024, 3.776, 4.448], [2.526, 3.777, 4.447], [1.259, 8.811, 5.298], [1.26, 1.258, 5.293], [1.259, 6.295, 5.295], [1.257, 3.776, 5.292], [3.775, 8.814, 5.393], [3.776, 1.262, 5.389], [3.775, 6.296, 5.388], [3.773, 3.78, 5.386], [1.258, 0.002, 6.149], [1.261, 7.553, 6.153], [1.254, 5.033, 6.148], [1.261, 2.519, 6.148], [3.775, 7.553, 6.32], [3.774, 5.036, 6.316], [3.774, 0.005, 6.317], [3.775, 2.524, 6.314], [2.436, 5.035, 7.129], [2.438, 7.553, 7.135], [0.076, -0.003, 7.132], [2.439, 2.517, 7.131], [0.079, 7.551, 7.136], [0.079, 2.516, 7.13], [2.437, 10.07, 7.134], [0.077, 5.032, 7.136], [2.069, 6.29, 7.922], [2.063, 3.774, 7.918], [0.452, 1.256, 7.921], [0.448, 8.812, 7.923], [0.451, 3.772, 7.927], [2.065, 1.259, 7.923], [2.064, 8.811, 7.927], [0.457, 6.293, 7.926], [2.555, 3.78, 9.193], [2.549, 6.279, 9.201], [5.016, 8.816, 9.21], [5.015, 1.256, 9.21], [2.531, 1.261, 9.21], [5.031, 3.77, 9.22], [2.531, 8.814, 9.215], [5.036, 6.296, 9.216], [2.069, 10.035, 11.792], [2.063, 3.354, 11.801], [2.062, 6.679, 11.801], [4.667, 5.014, 11.857], [4.675, 8.361, 11.864], [4.681, 1.661, 11.865], [3.776, 10.048, 12.766], [3.769, 3.335, 12.778], [3.765, 6.69, 12.782], [2.96, 1.653, 13.99], [2.965, 8.37, 13.998], [2.973, 5.012, 14.008], [0.436, 10.044, 14.076], [0.435, 3.332, 14.079], [0.437, 6.686, 14.08], [1.256, 5.012, 15.165], [1.253, 8.368, 15.162], [1.252, 1.655, 15.161], [2.032, 3.333, 16.299], [2.034, 6.693, 16.301], [2.03, 10.048, 16.298], [4.557, 5.012, 16.369], [4.552, 8.368, 16.364], [4.551, 1.654, 16.361], [3.766, 3.333, 17.48], [3.768, 6.69, 17.483], [3.766, 10.047, 17.479], [2.983, 5.009, 18.6], [2.985, 8.366, 18.601], [2.975, 1.652, 18.592], [0.466, 3.328, 18.663], [0.47, 6.685, 18.664], [0.466, 10.039, 18.663], [1.246, 5.008, 19.8], [1.247, 8.365, 19.8], [1.239, 1.65, 19.798]]}, "structure_relaxed_in_r2scan": {"lattice_angstrom": [[5.035, 0.0, 0.0], [0.0, 10.071, 0.0], [1.124, -2.131, 36.068]], "species": ["Pd", "Pd", "Pd", "Pd", "Pd", "Pd", "B", "B", "B", "Pd", "Pd", "Pd", "Pd", "Pd", "Pd", "F", "F", "F", "F", "F", "F", "F", "F", "C", "C", "C", "C", "C", "C", "C", "C", "C", "C", "C", "C", "C", "C", "C", "C", "C", "C", "C", "C", "C", "C", "C", "C", "C", "C", "C", "C", "C", "C", "C", "C", "C", "C", "C", "C", "C", "C", "C", "C", "C", "C", "C", "C", "C", "C", "C", "C", "C", "C", "C", "C", "C", "C", "C", "C", "C", "C", "C", "C", "C", "C", "C", "C", "C", "C", "C", "C", "C", "C", "C", "C", "C", "C", "C", "C", "C", "C", "C", "C", "C", "C", "C", "C", "C", "C", "C", "C", "C", "C", "C", "C", "C", "C", "C", "C", "C", "C", "C", "C", "C", "C", "C", "C", "C", "C", "C", "C", "C", "C", "C", "C", "C", "C", "C", "C", "C", "C", "C", "C", "C", "C", "C", "C", "C", "C", "C", "C", "C", "C", "C", "C", "C", "C", "C", "C", "C", "C", "C", "C", "C", "C", "C", "C", "C", "C", "C", "C", "C", "C", "C", "C", "F", "F", "F", "F", "F", "F", "F", "F", "Pd", "Pd", "Pd", "Pd", "Pd", "Pd", "B", "B", "B", "Pd", "Pd", "Pd", "Pd", "Pd", "Pd", "B", "B", "B", "Pd", "Pd", "Pd", "Pd", "Pd", "Pd", "B", "B", "B", "Pd", "Pd", "Pd", "Pd", "Pd", "Pd", "B", "B", "B"], "cartesian_positions_angstrom": [[0.911, 2.104, -14.67], [0.911, 5.457, -14.67], [0.91, 8.815, -14.667], [3.407, 3.78, -14.602], [3.411, 7.138, -14.597], [3.412, 0.422, -14.594], [2.607, 5.459, -13.379], [2.606, 2.101, -13.377], [2.606, 8.816, -13.374], [1.688, 7.135, -12.474], [1.685, 0.424, -12.475], [1.696, 3.781, -12.467], [4.318, 2.114, -12.399], [4.319, 5.451, -12.4], [4.316, 8.812, -12.392], [1.258, 5.042, -9.208], [1.258, 2.518, -9.206], [1.258, 7.545, -9.209], [3.778, 2.508, -9.203], [3.776, 0.009, -9.204], [3.777, 7.544, -9.211], [1.258, 0.004, -9.208], [3.776, 5.044, -9.206], [1.259, 4.588, -7.937], [1.259, 2.966, -7.935], [1.257, 9.621, -7.937], [3.776, 2.965, -7.934], [3.777, 9.621, -7.936], [1.257, 7.999, -7.938], [3.776, 4.588, -7.937], [3.776, 7.998, -7.941], [2.517, 4.957, -7.132], [5.036, 9.993, -7.131], [0.0, 2.597, -7.13], [-0.001, 4.957, -7.133], [2.517, 2.597, -7.13], [2.517, 9.992, -7.134], [2.518, 7.632, -7.136], [-0.002, 7.631, -7.134], [2.517, 6.296, -6.321], [-0.001, 1.259, -6.318], [5.036, 6.295, -6.32], [2.518, 1.258, -6.32], [5.035, 3.778, -6.147], [2.518, 3.778, -6.146], [5.035, 8.811, -6.15], [2.517, 8.81, -6.15], [1.259, 1.259, -5.391], [1.26, 6.296, -5.391], [3.776, 1.258, -5.39], [3.776, 6.296, -5.393], [3.776, 3.777, -5.293], [1.259, 3.779, -5.294], [1.259, 8.812, -5.297], [3.776, 8.814, -5.297], [1.259, 7.546, -4.451], [1.259, 5.046, -4.451], [1.259, 0.008, -4.452], [1.259, 2.51, -4.452], [3.776, 0.008, -4.451], [3.776, 2.509, -4.452], [3.776, 7.547, -4.452], [3.777, 5.046, -4.452], [2.518, 7.553, -3.561], [2.518, 0.0, -3.561], [2.518, 2.518, -3.561], [2.518, 5.036, -3.561], [0.0, 7.553, -3.561], [0.0, 0.0, -3.561], [0.0, 2.518, -3.561], [5.036, 5.036, -3.561], [2.518, 8.812, -2.67], [2.518, 1.259, -2.67], [2.518, 3.777, -2.67], [2.518, 6.294, -2.67], [0.0, 8.812, -2.67], [0.0, 1.259, -2.67], [5.036, 3.777, -2.67], [5.036, 6.294, -2.67], [3.777, 6.294, -1.78], [3.777, 8.812, -1.78], [3.777, 1.259, -1.78], [3.777, 3.777, -1.78], [1.259, 6.294, -1.78], [1.259, 8.812, -1.78], [1.259, 1.259, -1.78], [1.259, 3.777, -1.78], [3.777, 7.553, -0.89], [3.777, 10.071, -0.89], [3.777, 2.518, -0.89], [3.777, 5.036, -0.89], [1.259, 7.553, -0.89], [1.259, 10.071, -0.89], [1.259, 2.518, -0.89], [1.259, 5.036, -0.89], [0.0, 5.036, 0.0], [0.0, 7.553, 0.0], [0.0, 0.0, 0.0], [0.0, 2.518, 0.0], [2.518, 5.036, 0.0], [2.518, 7.553, 0.0], [2.518, 0.0, 0.0], [2.518, 2.518, 0.0], [0.0, 6.294, 0.89], [0.0, 8.812, 0.89], [0.0, 1.259, 0.89], [5.036, 3.777, 0.89], [2.518, 6.294, 0.89], [2.518, 8.812, 0.89], [2.518, 1.259, 0.89], [2.518, 3.777, 0.89], [1.259, 3.777, 1.78], [1.259, 6.294, 1.78], [1.259, 8.812, 1.78], [1.259, 1.259, 1.78], [3.777, 3.777, 1.78], [3.777, 6.294, 1.78], [3.777, 8.812, 1.78], [3.777, 1.259, 1.78], [1.259, 5.036, 2.67], [1.259, 7.553, 2.67], [1.259, 0.0, 2.67], [1.259, 2.518, 2.67], [3.777, 5.036, 2.67], [3.777, 7.553, 2.67], [3.777, 0.0, 2.67], [3.777, 2.518, 2.67], [2.518, 2.518, 3.561], [2.518, 5.036, 3.561], [2.518, 7.553, 3.561], [2.518, 0.0, 3.561], [5.036, 2.518, 3.561], [5.036, 5.036, 3.561], [5.036, 7.553, 3.561], [0.0, 0.0, 3.561], [2.528, 8.812, 4.452], [5.029, 8.812, 4.451], [2.525, 1.259, 4.452], [5.026, 1.259, 4.451], [5.026, 6.294, 4.45], [2.525, 6.294, 4.452], [5.025, 3.777, 4.449], [2.524, 3.777, 4.452], [1.26, 8.811, 5.297], [1.257, 1.259, 5.296], [1.256, 6.295, 5.296], [1.255, 3.776, 5.295], [3.779, 8.809, 5.392], [3.776, 1.258, 5.392], [3.777, 6.293, 5.392], [3.776, 3.775, 5.391], [1.258, 0.0, 6.149], [1.261, 7.553, 6.15], [1.257, 5.035, 6.148], [1.262, 2.518, 6.149], [3.778, 7.55, 6.322], [3.775, 5.034, 6.321], [3.778, -0.002, 6.321], [3.776, 2.517, 6.321], [2.437, 5.036, 7.134], [2.441, 7.553, 7.136], [0.079, -0.0, 7.136], [2.44, 2.517, 7.137], [0.081, 7.553, 7.136], [0.08, 2.518, 7.133], [2.439, 10.07, 7.134], [0.078, 5.035, 7.136], [2.069, 6.295, 7.938], [2.071, 3.777, 7.939], [0.448, 1.26, 7.939], [0.448, 8.812, 7.942], [0.45, 3.776, 7.94], [2.069, 1.257, 7.94], [2.069, 8.812, 7.939], [0.448, 6.294, 7.942], [2.526, 3.781, 9.209], [2.522, 6.289, 9.208], [5.027, 8.813, 9.212], [5.029, 1.259, 9.21], [2.52, 1.258, 9.211], [5.033, 3.775, 9.211], [2.52, 8.814, 9.21], [5.028, 6.294, 9.212], [2.052, 10.026, 12.305], [2.05, 3.351, 12.306], [2.05, 6.672, 12.305], [4.676, 5.008, 12.365], [4.685, 8.356, 12.368], [4.696, 1.65, 12.371], [3.774, 10.041, 13.266], [3.771, 3.325, 13.269], [3.766, 6.683, 13.278], [2.966, 1.648, 14.489], [2.969, 8.361, 14.498], [2.972, 5.005, 14.504], [0.426, 10.039, 14.569], [0.426, 3.328, 14.57], [0.428, 6.682, 14.57], [1.247, 5.005, 15.664], [1.247, 8.362, 15.663], [1.246, 1.648, 15.66], [2.033, 3.325, 16.785], [2.034, 6.684, 16.788], [2.033, 10.041, 16.784], [4.556, 5.006, 16.878], [4.555, 8.362, 16.876], [4.554, 1.648, 16.873], [3.751, 3.326, 17.982], [3.751, 6.684, 17.984], [3.751, 10.041, 17.981], [2.948, 5.005, 19.092], [2.949, 8.363, 19.093], [2.947, 1.648, 19.089], [0.433, 3.328, 19.178], [0.434, 6.685, 19.18], [0.433, 10.04, 19.178], [1.22, 5.006, 20.301], [1.22, 8.363, 20.302], [1.218, 1.648, 20.299]]}}, {"contact_face": "(010)", "contact_strains_percent": [6.9, 6.7], "area_angstrom2": 50.7, "formula": "C144B15F16Pd36", "electron_barrier_eV": 1.27, "hole_barrier_eV": 4.03, "interface_energy_J_per_m2": -2.76, "k_mesh": [6, 4, 1], "largest_force_eV_per_angstrom": 0.349, "relaxation_settled": true, "thickest_mixed_layer_angstrom": 0.0, "contact_atoms": 51, "contact_atoms_over_3.6_angstrom_from_the_semiconductors": 51, "structure_from_the_learned_potential": {"lattice_angstrom": [[5.035, 0.0, 0.0], [0.0, 10.071, 0.0], [0.047, -0.506, 34.27]], "species": ["Pd", "Pd", "Pd", "B", "B", "B", "Pd", "Pd", "Pd", "Pd", "Pd", "Pd", "F", "F", "F", "F", "F", "F", "F", "F", "C", "C", "C", "C", "C", "C", "C", "C", "C", "C", "C", "C", "C", "C", "C", "C", "C", "C", "C", "C", "C", "C", "C", "C", "C", "C", "C", "C", "C", "C", "C", "C", "C", "C", "C", "C", "C", "C", "C", "C", "C", "C", "C", "C", "C", "C", "C", "C", "C", "C", "C", "C", "C", "C", "C", "C", "C", "C", "C", "C", "C", "C", "C", "C", "C", "C", "C", "C", "C", "C", "C", "C", "C", "C", "C", "C", "C", "C", "C", "C", "C", "C", "C", "C", "C", "C", "C", "C", "C", "C", "C", "C", "C", "C", "C", "C", "C", "C", "C", "C", "C", "C", "C", "C", "C", "C", "C", "C", "C", "C", "C", "C", "C", "C", "C", "C", "C", "C", "C", "C", "C", "C", "C", "C", "C", "C", "C", "C", "C", "C", "C", "C", "C", "C", "C", "C", "C", "C", "C", "C", "C", "C", "C", "C", "F", "F", "F", "F", "F", "F", "F", "F", "Pd", "Pd", "Pd", "Pd", "Pd", "Pd", "B", "B", "B", "Pd", "Pd", "Pd", "Pd", "Pd", "Pd", "B", "B", "B", "Pd", "Pd", "Pd", "Pd", "Pd", "Pd", "B", "B", "B", "Pd", "Pd", "Pd", "Pd", "Pd", "Pd", "B", "B", "B", "Pd", "Pd", "Pd"], "cartesian_positions_angstrom": [[3.686, 3.024, -12.776], [3.68, 6.387, -12.794], [3.688, 9.746, -12.764], [2.45, 4.707, -11.957], [2.447, 8.066, -11.948], [2.444, 1.35, -11.938], [1.223, 3.034, -11.459], [1.227, 6.383, -11.452], [1.222, 9.74, -11.455], [3.87, 4.722, -10.604], [3.868, 8.037, -10.596], [3.858, 1.362, -10.574], [0.006, 2.516, -8.325], [2.498, 7.559, -8.316], [0.013, 0.002, -8.322], [0.017, 7.554, -8.328], [2.511, 0.002, -8.322], [2.504, 2.515, -8.318], [0.017, 5.035, -8.324], [2.502, 5.048, -8.316], [4.582, 2.515, -7.033], [2.969, 7.556, -7.035], [4.585, -0.004, -7.034], [2.97, 10.069, -7.034], [2.968, 2.514, -7.035], [2.969, 5.038, -7.032], [4.584, 7.558, -7.037], [4.583, 5.036, -7.035], [2.598, 6.297, -6.242], [4.955, 3.778, -6.245], [2.596, 1.256, -6.24], [4.956, 1.257, -6.244], [2.599, 3.776, -6.245], [4.96, 8.811, -6.241], [4.956, 6.297, -6.248], [2.599, 8.812, -6.238], [1.261, 3.777, -5.429], [1.257, 1.261, -5.427], [1.259, 6.291, -5.428], [1.262, 8.812, -5.422], [3.775, 3.778, -5.26], [3.778, 6.293, -5.261], [3.777, 1.26, -5.261], [3.78, 8.812, -5.257], [1.258, 0.003, -4.496], [1.258, 7.552, -4.498], [1.259, 2.52, -4.497], [1.258, 5.033, -4.498], [3.777, 7.55, -4.405], [3.777, 0.002, -4.406], [3.776, 5.036, -4.406], [3.777, 2.52, -4.405], [2.518, 7.553, -3.561], [2.518, 0.0, -3.561], [2.518, 2.518, -3.561], [2.518, 5.036, -3.561], [0.0, 7.553, -3.561], [0.0, 0.0, -3.561], [0.0, 2.518, -3.561], [5.036, 5.036, -3.561], [2.518, 8.812, -2.67], [2.518, 1.259, -2.67], [2.518, 3.777, -2.67], [2.518, 6.294, -2.67], [0.0, 8.812, -2.67], [0.0, 1.259, -2.67], [5.036, 3.777, -2.67], [5.036, 6.294, -2.67], [3.777, 6.294, -1.78], [3.777, 8.812, -1.78], [3.777, 1.259, -1.78], [3.777, 3.777, -1.78], [1.259, 6.294, -1.78], [1.259, 8.812, -1.78], [1.259, 1.259, -1.78], [1.259, 3.777, -1.78], [3.777, 7.553, -0.89], [3.777, 10.071, -0.89], [3.777, 2.518, -0.89], [3.777, 5.036, -0.89], [1.259, 7.553, -0.89], [1.259, 10.071, -0.89], [1.259, 2.518, -0.89], [1.259, 5.036, -0.89], [0.0, 5.036, 0.0], [0.0, 7.553, 0.0], [0.0, 0.0, 0.0], [0.0, 2.518, 0.0], [2.518, 5.036, 0.0], [2.518, 7.553, 0.0], [2.518, 0.0, 0.0], [2.518, 2.518, 0.0], [0.0, 6.294, 0.89], [0.0, 8.812, 0.89], [0.0, 1.259, 0.89], [5.036, 3.777, 0.89], [2.518, 6.294, 0.89], [2.518, 8.812, 0.89], [2.518, 1.259, 0.89], [2.518, 3.777, 0.89], [1.259, 3.777, 1.78], [1.259, 6.294, 1.78], [1.259, 8.812, 1.78], [1.259, 1.259, 1.78], [3.777, 3.777, 1.78], [3.777, 6.294, 1.78], [3.777, 8.812, 1.78], [3.777, 1.259, 1.78], [1.259, 5.036, 2.67], [1.259, 7.553, 2.67], [1.259, 0.0, 2.67], [1.259, 2.518, 2.67], [3.777, 5.036, 2.67], [3.777, 7.553, 2.67], [3.777, 0.0, 2.67], [3.777, 2.518, 2.67], [2.518, 2.518, 3.561], [2.518, 5.036, 3.561], [2.518, 7.553, 3.561], [2.518, 0.0, 3.561], [5.036, 2.518, 3.561], [5.036, 5.036, 3.561], [5.036, 7.553, 3.561], [0.0, 0.0, 3.561], [2.528, 8.812, 4.447], [5.026, 3.776, 4.445], [5.027, 8.813, 4.447], [2.528, 3.773, 4.447], [2.527, 6.297, 4.447], [2.525, 1.259, 4.447], [5.027, 1.259, 4.45], [5.026, 6.293, 4.45], [1.258, 3.774, 5.286], [1.26, 8.811, 5.288], [1.259, 1.255, 5.291], [1.259, 6.293, 5.291], [3.779, 8.813, 5.386], [3.775, 6.295, 5.389], [3.776, 3.772, 5.386], [3.776, 1.259, 5.388], [1.259, 5.035, 6.143], [1.262, -0.003, 6.143], [1.26, 2.517, 6.141], [1.261, 7.554, 6.144], [3.778, 2.517, 6.316], [3.777, 10.07, 6.317], [3.776, 7.554, 6.315], [3.771, 5.033, 6.315], [2.433, 5.04, 7.132], [2.438, 2.519, 7.129], [0.084, -0.006, 7.131], [0.081, 7.553, 7.13], [0.077, 5.04, 7.129], [2.437, -0.003, 7.127], [2.438, 7.555, 7.131], [0.082, 2.516, 7.132], [2.068, 3.777, 7.92], [0.454, 6.297, 7.923], [2.069, 1.255, 7.918], [0.456, 1.258, 7.922], [2.065, 8.812, 7.927], [2.067, 6.299, 7.928], [0.452, 8.807, 7.928], [0.456, 3.779, 7.918], [2.541, 3.773, 9.201], [5.027, 6.294, 9.214], [2.54, 1.262, 9.198], [2.533, 8.811, 9.211], [5.026, 1.256, 9.215], [2.534, 6.301, 9.209], [5.022, 8.807, 9.217], [5.019, 3.774, 9.205], [1.192, 7.566, 11.455], [1.181, 4.178, 11.481], [1.18, 0.873, 11.484], [3.847, 2.529, 12.336], [3.852, 5.881, 12.338], [3.853, 9.245, 12.339], [2.626, 7.563, 12.803], [2.62, 4.208, 12.818], [2.621, 0.849, 12.818], [1.388, 5.888, 13.648], [1.39, 9.237, 13.651], [1.396, 2.526, 13.678], [3.817, 4.203, 14.617], [3.811, 7.561, 14.612], [3.819, 0.85, 14.614], [0.009, 2.526, 15.215], [0.003, 5.886, 15.199], [0.003, 9.239, 15.198], [1.203, 4.213, 15.941], [1.199, 7.562, 15.937], [1.203, 0.84, 15.942], [3.769, 2.522, 16.915], [3.776, 5.884, 16.914], [3.771, 9.241, 16.909], [2.558, 4.205, 17.562], [2.56, 7.563, 17.557], [2.555, 0.845, 17.569], [1.351, 2.525, 18.235], [1.358, 5.885, 18.237], [1.354, 9.235, 18.24], [3.888, 4.196, 19.207], [3.889, 7.567, 19.208], [3.894, 0.84, 19.211], [0.056, 2.521, 19.924], [0.05, 5.882, 19.912], [0.058, 9.238, 19.931], [1.272, 4.205, 20.535], [1.272, 7.556, 20.541], [1.28, 0.846, 20.54]]}, "structure_relaxed_in_r2scan": {"lattice_angstrom": [[5.035, 0.0, 0.0], [0.0, 10.071, 0.0], [0.131, -0.513, 35.179]], "species": ["Pd", "Pd", "Pd", "B", "B", "B", "Pd", "Pd", "Pd", "Pd", "Pd", "Pd", "F", "F", "F", "F", "F", "F", "F", "F", "C", "C", "C", "C", "C", "C", "C", "C", "C", "C", "C", "C", "C", "C", "C", "C", "C", "C", "C", "C", "C", "C", "C", "C", "C", "C", "C", "C", "C", "C", "C", "C", "C", "C", "C", "C", "C", "C", "C", "C", "C", "C", "C", "C", "C", "C", "C", "C", "C", "C", "C", "C", "C", "C", "C", "C", "C", "C", "C", "C", "C", "C", "C", "C", "C", "C", "C", "C", "C", "C", "C", "C", "C", "C", "C", "C", "C", "C", "C", "C", "C", "C", "C", "C", "C", "C", "C", "C", "C", "C", "C", "C", "C", "C", "C", "C", "C", "C", "C", "C", "C", "C", "C", "C", "C", "C", "C", "C", "C", "C", "C", "C", "C", "C", "C", "C", "C", "C", "C", "C", "C", "C", "C", "C", "C", "C", "C", "C", "C", "C", "C", "C", "C", "C", "C", "C", "C", "C", "C", "C", "C", "C", "C", "C", "F", "F", "F", "F", "F", "F", "F", "F", "Pd", "Pd", "Pd", "Pd", "Pd", "Pd", "B", "B", "B", "Pd", "Pd", "Pd", "Pd", "Pd", "Pd", "B", "B", "B", "Pd", "Pd", "Pd", "Pd", "Pd", "Pd", "B", "B", "B", "Pd", "Pd", "Pd", "Pd", "Pd", "Pd", "B", "B", "B", "Pd", "Pd", "Pd"], "cartesian_positions_angstrom": [[3.598, 3.037, -13.244], [3.597, 6.395, -13.244], [3.598, 9.753, -13.244], [2.418, 4.716, -12.376], [2.417, 8.074, -12.375], [2.419, 1.36, -12.377], [1.162, 3.037, -11.952], [1.163, 6.395, -11.948], [1.162, 9.754, -11.952], [3.972, 4.714, -11.115], [3.973, 8.077, -11.116], [3.972, 1.359, -11.112], [0.001, 2.516, -8.309], [2.513, 7.55, -8.313], [-0.0, -0.014, -8.316], [-0.002, 7.557, -8.312], [2.519, -0.007, -8.312], [2.516, 2.523, -8.306], [-0.002, 5.043, -8.31], [2.518, 5.039, -8.305], [4.586, 2.515, -7.043], [2.963, 7.554, -7.046], [4.588, -0.004, -7.048], [2.965, 10.066, -7.045], [2.962, 2.517, -7.038], [2.962, 5.042, -7.037], [4.586, 7.556, -7.045], [4.586, 5.039, -7.042], [2.596, 6.3, -6.23], [4.957, 3.776, -6.242], [2.595, 1.253, -6.237], [4.958, 1.253, -6.241], [2.598, 3.778, -6.234], [4.96, 8.812, -6.236], [4.957, 6.298, -6.236], [2.595, 8.81, -6.234], [1.258, 3.776, -5.424], [1.258, 1.261, -5.424], [1.258, 6.291, -5.419], [1.259, 8.812, -5.418], [3.779, 3.779, -5.257], [3.776, 6.294, -5.255], [3.777, 1.259, -5.258], [3.778, 8.809, -5.257], [1.258, 0.004, -4.498], [1.259, 7.552, -4.496], [1.258, 2.518, -4.497], [1.258, 5.032, -4.495], [3.777, 7.552, -4.404], [3.777, -0.001, -4.407], [3.777, 5.036, -4.403], [3.777, 2.519, -4.407], [2.518, 7.553, -3.561], [2.518, 0.0, -3.561], [2.518, 2.518, -3.561], [2.518, 5.036, -3.561], [0.0, 7.553, -3.561], [0.0, 0.0, -3.561], [0.0, 2.518, -3.561], [5.036, 5.036, -3.561], [2.518, 8.812, -2.67], [2.518, 1.259, -2.67], [2.518, 3.777, -2.67], [2.518, 6.294, -2.67], [0.0, 8.812, -2.67], [0.0, 1.259, -2.67], [5.036, 3.777, -2.67], [5.036, 6.294, -2.67], [3.777, 6.294, -1.78], [3.777, 8.812, -1.78], [3.777, 1.259, -1.78], [3.777, 3.777, -1.78], [1.259, 6.294, -1.78], [1.259, 8.812, -1.78], [1.259, 1.259, -1.78], [1.259, 3.777, -1.78], [3.777, 7.553, -0.89], [3.777, 10.071, -0.89], [3.777, 2.518, -0.89], [3.777, 5.036, -0.89], [1.259, 7.553, -0.89], [1.259, 10.071, -0.89], [1.259, 2.518, -0.89], [1.259, 5.036, -0.89], [0.0, 5.036, 0.0], [0.0, 7.553, 0.0], [0.0, 0.0, 0.0], [0.0, 2.518, 0.0], [2.518, 5.036, 0.0], [2.518, 7.553, 0.0], [2.518, 0.0, 0.0], [2.518, 2.518, 0.0], [0.0, 6.294, 0.89], [0.0, 8.812, 0.89], [0.0, 1.259, 0.89], [5.036, 3.777, 0.89], [2.518, 6.294, 0.89], [2.518, 8.812, 0.89], [2.518, 1.259, 0.89], [2.518, 3.777, 0.89], [1.259, 3.777, 1.78], [1.259, 6.294, 1.78], [1.259, 8.812, 1.78], [1.259, 1.259, 1.78], [3.777, 3.777, 1.78], [3.777, 6.294, 1.78], [3.777, 8.812, 1.78], [3.777, 1.259, 1.78], [1.259, 5.036, 2.67], [1.259, 7.553, 2.67], [1.259, 0.0, 2.67], [1.259, 2.518, 2.67], [3.777, 5.036, 2.67], [3.777, 7.553, 2.67], [3.777, 0.0, 2.67], [3.777, 2.518, 2.67], [2.518, 2.518, 3.561], [2.518, 5.036, 3.561], [2.518, 7.553, 3.561], [2.518, 0.0, 3.561], [5.036, 2.518, 3.561], [5.036, 5.036, 3.561], [5.036, 7.553, 3.561], [0.0, 0.0, 3.561], [2.524, 8.812, 4.45], [5.026, 3.777, 4.452], [5.028, 8.812, 4.451], [2.527, 3.777, 4.451], [2.525, 6.294, 4.452], [2.527, 1.259, 4.449], [5.025, 1.258, 4.452], [5.03, 6.295, 4.45], [1.259, 3.778, 5.291], [1.259, 8.811, 5.293], [1.259, 1.257, 5.29], [1.259, 6.294, 5.292], [3.776, 8.812, 5.384], [3.779, 6.296, 5.384], [3.777, 3.777, 5.387], [3.775, 1.258, 5.384], [1.259, 5.036, 6.141], [1.256, -0.002, 6.142], [1.258, 2.517, 6.139], [1.258, 7.552, 6.142], [3.779, 2.516, 6.306], [3.777, 10.071, 6.307], [3.778, 7.554, 6.31], [3.778, 5.036, 6.306], [2.441, 5.032, 7.118], [2.44, 2.519, 7.117], [0.076, 0.004, 7.126], [0.08, 7.552, 7.126], [0.079, 5.033, 7.123], [2.439, 0.003, 7.119], [2.439, 7.549, 7.119], [0.08, 2.519, 7.124], [2.071, 3.776, 7.929], [0.446, 6.292, 7.931], [2.073, 1.262, 7.928], [0.446, 1.261, 7.935], [2.069, 8.812, 7.92], [2.069, 6.29, 7.926], [0.446, 8.814, 7.929], [0.444, 3.776, 7.936], [2.524, 3.766, 9.195], [5.032, 6.288, 9.199], [2.525, 1.267, 9.194], [2.517, 8.815, 9.185], [5.027, 1.268, 9.203], [2.521, 6.289, 9.19], [5.03, 8.814, 9.196], [5.028, 3.775, 9.206], [1.043, 7.561, 11.97], [1.046, 4.208, 11.97], [1.045, 0.843, 11.969], [3.862, 2.526, 12.805], [3.858, 5.883, 12.804], [3.858, 9.239, 12.804], [2.602, 7.561, 13.23], [2.604, 4.204, 13.23], [2.604, 0.847, 13.229], [1.426, 5.883, 14.102], [1.426, 9.239, 14.102], [1.428, 2.525, 14.1], [3.857, 4.206, 15.036], [3.858, 7.561, 15.035], [3.857, 0.846, 15.035], [0.032, 2.525, 15.655], [0.034, 5.883, 15.66], [0.034, 9.239, 15.659], [1.231, 4.203, 16.389], [1.232, 7.561, 16.39], [1.23, 0.848, 16.391], [3.768, 2.525, 17.335], [3.768, 5.883, 17.338], [3.767, 9.239, 17.336], [2.577, 4.204, 18.018], [2.576, 7.561, 18.02], [2.576, 0.847, 18.021], [1.384, 2.527, 18.697], [1.383, 5.882, 18.696], [1.383, 9.239, 18.697], [3.928, 4.202, 19.644], [3.928, 7.562, 19.645], [3.93, 0.847, 19.643], [0.09, 2.526, 20.38], [0.086, 5.882, 20.377], [0.09, 9.24, 20.381], [1.301, 4.206, 20.997], [1.302, 7.559, 20.997], [1.306, 0.847, 20.993]]}}], "notes_on_the_results": {"notes": ["the search could add or remove atoms at the chemical potentials given, as if from a reservoir, and the interface energy includes what that gained; had the two crystals been their only source, with pure elements left over, the same cells would give −2.57 J/m², or less if those elements reacted in turn"]}, "run_times": ["structure search with the learned potential PET-MAD, 3 runs (121 to 219 atoms): 1,101 to 1,516 s each on 16 vCPUs (AMD EPYC).", "r²SCAN relaxation in our DFT code, 3 runs (121 to 219 atoms): 603 to 1,504 s each on 16 vCPUs (Intel Xeon).", "r²SCAN single point in our DFT code, 3 runs (121 to 219 atoms): 295 to 1,605 s each on 16 vCPUs (Intel Xeon)."]}